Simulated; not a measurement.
{"formula": "CoS", "space_group": "P6_3/mmc", "property": "magnetic moments under pressure", "method": {"name": "r²SCAN, from cells of slightly less and more volume with the shape and atoms relaxed, at 0 K", "program": "dft", "known_error": "In our tests of r²SCAN on three strongly magnetic metals, the net moment's fall with pressure was within 12% of the measured one in two of them, but three times too small in YFe₂, and in 29 crystals whose d ln m/d ln V was 1 or more, another meta-GGA found no magnetic order in half, and typically differed by a factor of two in the rest."}, "notes": ["The remaining notes are on the crystal's structure and ground state.", "A real form can lie above another if it is made at high pressure or temperature. DFT can also misrank two forms, as r²SCAN puts rutile above anatase, and hcp Co above bcc.", "A non-collinear magnetic order, of which none was calculated, may be lower.", "Without a U, r²SCAN can turn an insulating sulfide or selenide with moments into a metal, as r²SCAN did GaV₄S₈ in our tests, though most such metals had no gap in HSE06 either.", "r²SCAN can give a metal moments that are too large, or that the real one lacks, and can choose the wrong order."], "caution": "Some of these results are doubtful; see the notes after them.", "values": {"log_moment_slope_with_log_volume": 2.77, "hydrostatic_bulk_modulus_GPa": 107}, "structure": {"cell": {"a": 3.419, "c": 5.168}, "sites": [["Co", "2a", 0, 0, 0], ["S", "2c", "1/3", "2/3", 0.25]], "relaxed_in": "r²SCAN", "starting_structure": "a calculated one from the Materials Project"}, "ground_state": {"method": "r²SCAN", "program": "dft", "energy_above_hull_meV_per_atom": 139, "magnetic_order": "antiferromagnetic"}, "notes_on_the_results": {"notes": ["With 2% less and more volume (steps of 0.02 in ln V), and the shape and atoms relaxed, in the same magnetic order, the pressure changes by +2.28 and −2.00 GPa, which is a bulk modulus of 107 GPa. Each 1% of volume changes a by 0.40% and c by 0.21%.", "The integral of the spin density's size, which is 0.76 μB per atom, changes by −5.34% when squeezed and by +5.74% when stretched, so d ln m/d ln V is 2.77.", "Its elastic constants didn't settle whether the structure is mechanically stable, and these results are for it with its symmetry kept.", "The remaining notes are on the crystal's structure and ground state.", "The crystal lies 139 meV per atom above another structure of this formula, one from our own calculations in space group F-43m.", "In its magnetic order, a distortion strains the crystal by up to 0.2% and shifts atoms by up to 0.02 Å, which is averaged out in the structure that is given."]}, "run_times": {"this_property": ["r²SCAN relaxation in a fixed cell, 6 runs (8 atoms, 840 k-points, spin-polarised): from 9 s (1 step) to 14 s (3 steps) on 16 vCPUs, summing to 65 s."]}}